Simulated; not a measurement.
{"formula": "NbRhGe", "space_group": "Pnma", "property": "Seebeck coefficient against doping and temperature", "of": {"carriers": "holes"}, "method": {"name": "Boltzmann equation at a constant relaxation time, on HSE06's bands with spin–orbit coupling, as our own script fitted them to its levels and r²SCAN's", "program": "The DFT code and BoltzTraP2 26.3.1", "known_error": "In our tests on five undoped semimetals at 300 K, it had the wrong sign in two, and missed the measured coefficients by 8 to 79 μV/K, while it gave another, Fe₂VAl, a false gap of about 1 eV. In later tests with the DFT code on ScAs and WSi₂, whose bands overlap by over 1 eV, it had the right signs, and missed their small coefficients by up to 7 μV/K. Our only test on a doped crystal whose bands overlap by over 0.1 eV in r²SCAN was Cu₃SbSe₄, which is really a semiconductor, and there it missed measured coefficients by up to 370 μV/K."}, "notes": ["BoltzTraP2 interpolated the bands from 790 k-points that symmetry leaves distinct, and misses further points near the edges by about 4 meV.", "Each mass is that of one parabolic band with as many holes and the same conductivity or Seebeck coefficient. Those are of the holes alone, and count the undoped crystal's own among them.", "The values without an axis are for grains of all orientations side by side.", "While one sign of carrier conducts, the coefficient depends on how the relaxation time changes with energy, and not on its length. The second set of values has scattering in proportion to the density of states, which in doped crystals missed measurements by more, nearly always falling short, and sometimes had the wrong sign. Among undoped semimetals it had the measured sign in CoSi, NbP, NbAs, TaAs and ScAs, but on r²SCAN's bands not in Fe₂VAl.", "Doping only moves the Fermi level in the static crystal's bands, which is crude at 10²¹ per cm³. Phonon drag and polarons are left out, and whether the crystal can be so doped or so heated isn't calculated."], "caution": "Some of these results are doubtful; see the notes after them.", "values": {"net_doping_per_cm3": [1e+18, 1e+19, 1e+20, 1e+21], "seebeck_coefficient_microvolt_per_K": {"300 K": [15, 15, 16, 13], "600 K": [15, 15, 17, 27], "900 K": [15, 15, 17, 34]}, "seebeck_coefficient_with_scattering_by_density_of_states_microvolt_per_K": {"300 K": [-5, -5, -3, -12], "600 K": [-18, -18, -18, -21], "900 K": [-19, -19, -20, -26]}, "seebeck_coefficient_by_axis_microvolt_per_K": {"a": {"300 K": [20, 20, 21, 15], "600 K": [26, 26, 28, 36], "900 K": [30, 30, 32, 44]}, "b": {"300 K": [9, 10, 11, 12], "600 K": [4, 4, 7, 23], "900 K": [2, 2, 5, 28]}, "c": {"300 K": [17, 18, 18, 11], "600 K": [19, 19, 20, 22], "900 K": [17, 18, 19, 31]}}, "conductivity_over_relaxation_time_1e18_per_ohm_m_s": {"300 K": [53, 53, 54, 66], "600 K": [56, 56, 57, 65], "900 K": [60, 60, 61, 66]}, "conductivity_over_relaxation_time_by_axis_1e18_per_ohm_m_s": {"a": {"300 K": [51, 51, 52, 64], "600 K": [53, 53, 54, 64], "900 K": [56, 56, 57, 65]}, "b": {"300 K": [66, 66, 67, 79], "600 K": [71, 72, 72, 79], "900 K": [79, 79, 79, 83]}, "c": {"300 K": [42, 42, 44, 53], "600 K": [44, 44, 45, 51], "900 K": [46, 46, 46, 51]}}, "undoped_seebeck_coefficient_microvolt_per_K": {"300 K": 15, "600 K": 15, "900 K": 14}, "undoped_seebeck_coefficient_with_scattering_by_density_of_states_microvolt_per_K": {"300 K": -5, "600 K": -18, "900 K": -19}, "undoped_seebeck_coefficient_by_axis_microvolt_per_K": {"a": {"300 K": 20, "600 K": 26, "900 K": 30}, "b": {"300 K": 9, "600 K": 4, "900 K": 2}, "c": {"300 K": 17, "600 K": 19, "900 K": 17}}, "undoped_conductivity_over_relaxation_time_1e18_per_ohm_m_s": {"300 K": 53, "600 K": 56, "900 K": 60}, "undoped_conductivity_over_relaxation_time_by_axis_1e18_per_ohm_m_s": {"a": {"300 K": 51, "600 K": 53, "900 K": 56}, "b": {"300 K": 66, "600 K": 71, "900 K": 79}, "c": {"300 K": 42, "600 K": 44, "900 K": 46}}, "undoped_carriers_of_each_sign_per_cm3": {"300 K": 4e+20, "600 K": 5e+20, "900 K": 6.8e+20}, "fermi_level_below_the_valence_band_top_eV": {"300 K": [0.24, 0.24, 0.25, 0.33], "600 K": [0.23, 0.23, 0.24, 0.32], "900 K": [0.22, 0.22, 0.23, 0.3]}, "conductivity_mass_in_electron_masses": {"300 K": [0.49, 0.49, 0.5, 0.65], "600 K": [0.6, 0.6, 0.61, 0.75], "900 K": [0.76, 0.76, 0.77, 0.89]}, "seebeck_mass_in_electron_masses": {"300 K": [1.7, 1.7, 1.7, 1.4], "600 K": [1.6, 1.6, 1.6, 1.6], "900 K": [1.7, 1.7, 1.7, 1.8]}, "highest_power_factor_over_relaxation_time_1e10_W_per_m_K2_s": {"300 K": 1.6, "600 K": 4.9, "900 K": 7.7}, "doping_at_that_power_factor_per_cm3": {"300 K": 3e+20, "600 K": 1e+21, "900 K": 1e+21}, "seebeck_coefficient_at_that_power_factor_microvolt_per_K": {"300 K": 17, "600 K": 27, "900 K": 34}, "overlap_of_these_bands_eV": 0.48}, "structure": {"cell": {"a": 6.471, "b": 3.838, "c": 7.434}, "sites": [["Nb", "4c", 0.0275, 0.25, 0.1784], ["Rh", "4c", 0.1431, 0.25, 0.562], ["Ge", "4c", 0.261, 0.25, 0.8761]], "relaxed_in": "r²SCAN", "starting_structure": "a calculated one from the Materials Project"}, "ground_state": {"method": "r²SCAN", "program": "dft", "energy_above_hull_meV_per_atom": 0, "magnetic_order": "none"}, "notes_on_the_results": {"notes": ["The bands are r²SCAN's, corrected by a fit to HSE06's own levels at 66 k-points. Near the edges the fit misses a point that is left out of it by about 19 meV, on average.", "The bands have an overlap of 0.48 eV, against an overlap of 0.38 eV in r²SCAN with spin–orbit coupling. A narrow gap or an overlap can change much with the method, and these results with it.", "Within 0.3 eV of their top, the valence bands have maxima at Γ (one valley), at a point near k = (0, 0, 0.4) (2 valleys, 0.11 eV lower), at a point near k = (0.23, 0.14, 0.17) (8 valleys, 0.18 eV lower) and at a point near k = (0.25, 0, 0) (2 valleys, 0.25 eV lower). Here k is in the reciprocal axes of the conventional cell. Valleys with a barrier of under 15 meV between them count as one.", "If the real crystal has a gap, even HSE06 may leave it too narrow or closed, since the structure was relaxed without one, which can move the bonds that set it.", "The undoped crystal's own electrons and holes change the coefficient by 10 μV/K or more up to 10²¹ per cm³ at 300 K, up to 10²¹ at 600 K and up to 10²¹ at 900 K, and the second set's often at heavier doping and lower temperature too. Those values hang on the overlap, and on giving electrons and holes the same relaxation time.", "The undoped values hang on the overlap, and the coefficient above all on the assumption that electrons and holes have the same relaxation time. At 300, 600 and 900 K the two sets disagree even in its sign, so the bands alone don't settle it.", "The highest power factor is sought among the dopings of 10¹⁷ to 10²¹ per cm³ that give the coefficient the carriers' own sign, and leave the Fermi level within 0.5 eV of the overlap. At 600 and 900 K it is still rising at one of those limits. At 300, 600 and 900 K its coefficient is under 100 μV/K in size, so the carriers' own conduction of heat would leave a poor thermoelectric."]}, "run_times": {"this_property": ["r²SCAN+SOC single point with band energies, 17 runs (12 atoms, 280 k-points): from 20 s (bands at 6 k-points) to 43 s (bands at 80 k-points) on 16 vCPUs (AMD EPYC), summing to 9.6 min.", "Gaussian-process model of a hybrid's correction to the bands, 5 runs: 2 to 3 s each on 4 vCPUs (AMD EPYC), summing to 14 s.", "HSE06+SOC single point with band energies, 9 runs (12 atoms, 45 k-points, bands at 6 k-points, light settings): 70 to 96 s each on 32 vCPUs (AMD EPYC), summing to 12 min.", "BoltzTraP2, band interpolation and Boltzmann transport (12 atoms, 13 bands, 790 irreducible k-points): 30 s on 4 vCPUs (AMD EPYC).", "BoltzTraP2, band interpolation and search for valleys (12 atoms, 13 bands, 790 irreducible k-points): 22 s on 4 vCPUs (AMD EPYC).", "Together these used 9.3 vCPU-hours."]}}